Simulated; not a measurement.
{"formula": "Sr3In4Pb", "space_group": "Cmcm", "property": "orbital make-up of the electronic states", "method": {"name": "r²SCAN, with Löwdin's projections of the states", "program": "our DFT code", "known_error": "In our tests on 61 crystals, our DFT code and VASP agreed within 0.05 eV on a centre and 1 point on a share nine times in ten, but another choice of orbitals often changes a share by 10 to 60% of itself, and typically moves a centre by 0.1 eV, or by 0.3 for an early metal's d and 0.7 for a metal's p."}, "notes": ["Our DFT code projects the states on free atoms' orbitals, made orthogonal by Löwdin's method, and our own script averages over energy, so counts and shares are approximate.", "A shell's centre is the mean energy of the middle 80% of its filled states, over all its element's atoms, and its marks are the means around their 10% and 90% points. Its count includes its share of the bonds, so a formally empty shell has one too.", "Energies are from the Fermi level, and states are counted down to −17 eV. A shell may have gaps between its marks, so its centre is a mean and needn't be a level. Weight in a distant band can pull a mark far out, and the centre too.", "Densities of states are of both spins, and are converged to about 5%, except beside narrow peaks and in dips. Those at the Fermi level are averaged over about 0.1 eV, so beside a steep edge they take in its tail.", "The rest of the states lies in shells that aren't named, such as most elements' outer s, or in no orbital, as between the atoms. Most metals' empty p shells aren't projected on, so their neighbours' counts and shares take in part of that weight.", "The empty d shell of Sr is projected on for the shares, and not for the counts.", "The d shell of Sr is wide enough to take in part of the neighbours' states, so its weight at the Fermi level can be too high.", "These states are calculated without spin–orbit coupling, which would split In 5p and Pb 6p."], "structure": {"cell": {"a": 5.126, "b": 11.876, "c": 16.624}, "sites": [["Sr", "4c", 0, 0.1365, 0.25], ["Sr", "8f", 0, 0.4071, 0.1079], ["In", "8f", 0, 0.115, 0.0347], ["In", "8f", 0, 0.2941, 0.5968], ["Pb", "4c", 0, 0.8438, 0.25]], "relaxed_in": "r²SCAN", "starting_structure": "a calculated one from the Materials Project"}, "values": {"filled_shells": {"In 5s": {"electrons_per_atom": 1.2, "centre_eV": -5.95, "lower_mark_eV": -8.4, "upper_mark_eV": -2.7}, "In 5p": {"electrons_per_atom": 2.5, "centre_eV": -2.63, "lower_mark_eV": -6.7, "upper_mark_eV": -0.8}, "Pb 6s": {"electrons_per_atom": 1.7, "centre_eV": -8.9, "lower_mark_eV": -9.4, "upper_mark_eV": -5.3}, "Pb 6p": {"electrons_per_atom": 3.6, "centre_eV": -1.96, "lower_mark_eV": -4.2, "upper_mark_eV": -0.9}}, "states_at_the_fermi_level_per_eV_per_atom": 0.19, "mean_states_per_eV_per_atom_in_ranges_from_the_fermi_level": {"−1.5 to 0 eV": 0.42, "−0.3 to 0 eV": 0.16, "0 to 0.3 eV": 0.39, "0 to 1.5 eV": 0.59}, "shares_at_the_fermi_level_percent": {"In 5p": 39, "Sr 4d": 34, "In 5s": 9, "Pb 6p": 6, "Pb 6s": 2, "the rest": 9}, "states_at_the_fermi_level_per_eV_per_atom_of_its_element": {"Sr 4d": 0.17, "In 5s": 0.035, "In 5p": 0.15, "Pb 6s": 0.023, "Pb 6p": 0.097}}, "ground_state": {"method": "r²SCAN", "program": "our DFT code", "energy_above_hull_meV_per_atom": 14, "magnetic_order": "none"}, "notes_on_the_results": {"notes": ["Within 1.5 eV of the Fermi level the density of states, per eV and atom and averaged over about 0.1 eV, is highest (0.84) at +1.20 eV. Within 1.5 eV of the Fermi level it is lowest (0.14) at −0.10 eV."]}, "run_times": {"this_property": ["Our DFT code, r²SCAN single point with density of states, 2 runs (16 atoms, 192 k-points, 784-point k-mesh for the density of states): 77 to 85 s each on 16 vCPUs (AMD EPYC).", "Of these, the runs added for the analysis of the shells (methods run: r²SCAN) used 23 vCPU-minutes.", "Of these, the runs added for the analysis of the Fermi level (methods run: r²SCAN) used 21 vCPU-minutes.", "A calculation may also rest on runs that weren't added for it."]}}